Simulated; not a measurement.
{"formula": "Ti6CuBi2", "space_group": "P-62m", "property": "electric field gradients and quadrupole couplings", "method": {"name": "r²SCAN", "program": "dft", "known_error": "In our tests on 74 crystals, none a known magnet or with a U, 83 quadrupole couplings lay typically 10% from the measured ones, but small ones can be far off, and in four salts with nearly degenerate d orbitals Fe's Mössbauer splittings were mostly 1.6 to 3 times too large."}, "notes": ["The gradients are for atoms at rest. Vzz is the tensor's principal value of largest size. A coupling is the size of eQVzz/h, for the isotope's tabulated quadrupole moment Q (Stone, IAEA, INDC(NDS)-0833, 2021, and for Bi arXiv:2503.19488). A site's number counts its element's sites in the structure's order. The gradients are calculated with harder PAW data than usual, which can change the gradients at elements other than Bi by about a tenth.", "Spin–orbit coupling is left out, which can move the gradients at and beside Bi. In our tests it moved some heavy elements' by next to nothing, and Bi's in Bi₂Se₃ by over half.", "The remaining notes are on the crystal's structure and ground state.", "r²SCAN can give a metal moments that are too large, or that the real one lacks, and can choose the wrong order."], "caution": "Some of these results are doubtful; see the notes after them.", "values": {"sites": {"Ti1": {"Vzz_1e21_V_per_m2": -3.71, "asymmetry": 0.58, "isotope": "49Ti", "quadrupole_coupling_size_MHz": 22.1, "highest_NQR_line_MHz": 4.58}, "Ti2": {"Vzz_1e21_V_per_m2": 1.04, "asymmetry": 0.64, "isotope": "49Ti", "quadrupole_coupling_size_MHz": 6.24, "highest_NQR_line_MHz": 1.28}, "Cu": {"Vzz_1e21_V_per_m2": 0.25, "asymmetry": 0.75, "isotope": "63Cu", "quadrupole_coupling_size_MHz": 1.36, "highest_NQR_line_MHz": 0.739}, "Bi": {"Vzz_1e21_V_per_m2": 14.6, "asymmetry": 0.11, "Vzz_axis": "along c", "isotope": "209Bi", "quadrupole_coupling_size_MHz": 149, "highest_NQR_line_MHz": 24.8}}}, "structure": {"cell": {"a": 7.303, "c": 3.633}, "sites": [["Ti", "3f", 0.3813, 0, 0], ["Ti", "3g", 0.769, 0, 0.5], ["Cu", "1a", 0, 0, 0], ["Bi", "2d", "1/3", "2/3", 0.5]], "relaxed_in": "r²SCAN", "starting_structure": "a calculated one from the Alexandria database"}, "ground_state": {"method": "r²SCAN", "program": "dft", "energy_above_hull_meV_per_atom": 39, "magnetic_order": "antiferromagnetic"}, "notes_on_the_results": {"notes": ["By Löwdin's projections, Bi's p orbital along the axis of Vzz holds 1.25 electrons, and the two across it 1.34 each on average. These counts move charge from anions to cations, so they compare only between sites with like neighbours, and to about 0.03 electron. In our tests an imbalance of under 0.2 electron followed the gradient poorly.", "At Ti1, Ti2 and Cu, a coarser mesh of k-points may change the gradient by up to a quarter, or by 0.04 × 10²¹ V/m² where it is small.", "The gradients are those of the magnetic state, whose order, uneven filling of the orbitals or slight distortion can give a site a gradient or an asymmetry that the structure's symmetry forbids. Where it makes a site's atoms differ, the largest is given. Vzz runs from −3.71 to −3.44 at Ti1 and from +0.92 to +1.04 at Ti2. An NQR line leaves out the hyperfine field of that order, which would split it.", "The remaining notes are on the crystal's structure and ground state.", "In its magnetic order, a distortion strains the crystal by up to 0.3% and shifts atoms by up to 0.01 Å, which is averaged out in the structure that is given."]}, "run_times": {"this_property": ["r²SCAN single point with electric field gradients, 2 runs (18 atoms, spin-polarised, 800 eV cutoff): 4.0 min (256 k-points) and 9.8 min (600 k-points) on 16 vCPUs (AMD EPYC).", "r²SCAN single point (18 atoms, 384 k-points, spin-polarised): 14 min on 16 vCPUs (AMD EPYC).", "Together these used 7.4 vCPU-hours."]}}